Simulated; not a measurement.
{"formula": "Ca3Mn2V3O12", "space_group": "Ia-3d", "property": "relaxed structure and formation energy", "method": {"name": "r²SCAN+U (U = 1.7 eV on Mn and 1 eV on V)", "program": "dft", "known_error": "On oxides and halides with a U in our tests, it missed measured formation enthalpies by 0.03 eV per atom and volumes by 1% on average. Its competing phases and elements may have used any of our builds. Put on one zero, their energies agreed within 0.13 meV per atom in nine of ten, but about one magnetic run in fifty ended in another state."}, "notes": ["A learned potential took the relaxation's first steps, and DFT finished it. No distortion of lower symmetry was looked for, except any that an order of spins or orbitals brings, so the crystal may be unstable against one.", "The hull is built from a list of measured and predicted phases of these elements, in the same method. Most of those were relaxed by a learned potential and then loosely by DFT, which in a few left the potential's cell as it was.", "The energies of the metals with a U, and of O₂, F₂ and Cl₂, each have a shift that is fitted to measured formation enthalpies.", "The states at the Fermi level are averaged over about 0.1 eV.", "The formation energy is relative to fcc Ca, Mn's fitted energy, V's fitted energy and O₂'s fitted energy.", "Our list of phases has no other structure of this formula, so none was compared.", "r²SCAN+U can choose the wrong magnetic order, or give one to a crystal that really has none."], "caution": "Some of these results are doubtful; see the notes after them.", "values": {"formation_energy_eV_per_atom": -2.776, "energy_above_hull_meV_per_atom": 0, "band_gap_eV": 0.0, "states_at_fermi_level_per_eV_per_atom": 0.3, "unenhanced_sommerfeld_coefficient_mJ_per_K2_per_mol_of_atoms": 0.7, "density_g_per_cm3": 3.89, "volume_Å3_per_atom": 12.28, "magnetic_order": "ferromagnetic", "kind_of_order_is_decided_in_this_method": false, "net_moment_μB_per_formula_unit": 11.0, "dimensions_of_bonding": 3, "is_polar": false, "nearest_neighbours_Å": {"V–O": 1.75, "Mn–O": 2.14, "Ca–O": 2.42}, "neighbours": {"Ca": "8 O (4 at 2.42 and 4 at 2.52 Å)", "Mn": "6 O at 2.14 Å [MnO₆ octahedron]", "V": "4 O at 1.75 Å [VO₄ tetrahedron, angles 101 to 114°]", "O": "1 V at 1.75 Å, 1 Mn at 2.14 Å (V–O–Mn 128°) and 2 Ca at 2.42 and 2.52 Å"}, "shortest_distances_of_other_pairs_Å": {"Ca–V": 3.13, "Ca–Mn": 3.5, "Mn–V": 3.5, "Ca–Ca": 3.84, "V–V": 3.84}, "lowest_mixture_of_other_formulas": [{"formula": "Ca10V6O25", "space_group": "P-6", "share_of_atoms": 0.512, "formation_energy_eV_per_atom": -3.032, "structure_is_from": "the Materials Project"}, {"formula": "Mn5VO8", "space_group": "C2/m", "share_of_atoms": 0.233, "formation_energy_eV_per_atom": -2.155, "structure_is_from": "the Materials Project"}, {"formula": "Ca2V2O7", "space_group": "P-1", "share_of_atoms": 0.138, "formation_energy_eV_per_atom": -2.925, "structure_is_from": "the Materials Project"}, {"formula": "MnV2O4", "space_group": "I4_1/a", "share_of_atoms": 0.117, "formation_energy_eV_per_atom": -2.418, "structure_is_from": "the Materials Project"}], "energy_above_that_mixture_meV_per_atom": -35}, "structure": {"cell": {"a": 12.525}, "sites": [["Ca", "24c", 0.125, 0, 0.25], ["Mn", "16a", 0, 0, 0], ["V", "24d", 0.375, 0, 0.25], ["O", "96h", 0.0359, 0.0549, 0.6574]], "relaxed_in": "r²SCAN+U (U = 1.7 eV on Mn and 1 eV on V)", "before_relaxation": {"source": "a guess, made by putting other elements into another crystal's structure, and relaxing or resizing it with learned potentials", "space_group": "Ia-3d", "cell": {"a": 12.589}, "sites": [["Ca", "24c", 0.125, 0, 0.25], ["Mn", "16a", 0, 0, 0], ["V", "24d", 0.375, 0, 0.25], ["O", "96h", 0.0347, 0.0513, 0.6565]]}}, "notes_on_the_results": {"notes": ["Through its 8 O, Ca shares edges with 4 Ca, 4 Mn and 2 V, and corners with 4 V. Through its 6 O, Mn shares edges with 6 Ca, and corners with 6 V. Through its 4 O, V shares edges with 2 Ca, and corners with 4 Ca and 4 Mn.", "The relaxed crystal is itself among the listed phases, one built by analogy with a form of Ca₃Ni₂V₃O₁₂.", "The magnetic order is undecided, since a search that included doubled cells couldn't be completed, and an order in one may lie lower.", "The V ions lie on a symmetry axis and, by a rough count from the net moment, may have their d level partly filled. Uniform strains that split it led to no clearly lower state, but no run started from a Jahn–Teller distortion that alternates from ion to ion. So r²SCAN+U could have missed a gap that needs such a distortion, or an order of the orbitals or charges.", "Occupations of the d shells' natural orbitals, out of 1 for each spin, with U = 1.7 eV on Mn and 1 eV on V: Mn, majority 0.99 × 3, 0.95 × 2 and minority 0.10 × 2, 0.03 × 3; V, majority 0.61, 0.36 × 2, 0.30 × 2 and minority 0.31 × 2, 0.29, 0.25, 0.19.", "The electrons with a U may settle in several states, and this is the lowest that a search found in this cell.", "Its Fermi level lies about 0.2 eV above a gap of about 1.2 eV, with 4 electrons between them for every 80 atoms.", "The crystal comes out as a metal with its U, which suits insulators: a U favours moments, and an order of charges or orbitals that would open a gap can be missed."]}, "run_times": {"relaxation_and_ground_state": ["The learned potential PET-OMat, first guess at the structure, which DFT may not use (80 atoms): 12 s on 4 vCPUs (Intel Xeon).", "r²SCAN+U single point, 18 runs (80 atoms, spin-polarised): from 12 s (3×3×3 k-mesh, light settings) to 4.8 min (5×5×5 k-mesh) on 16 vCPUs, summing to 17 min.", "r²SCAN+U search for the lowest filling of the orbitals, 2 runs (80 atoms, 2×2×2 k-mesh, spin-polarised, light settings): 81 s to 17 min each on 16 vCPUs.", "r²SCAN+U relaxation, 4 runs (80 atoms, spin-polarised): from 40 s (5×5×5 k-mesh, 2 steps) to 97 s (54 k-points, 7 steps) on 16 vCPUs (AMD EPYC), summing to 4.7 min.", "r²SCAN+U single point, 6 runs (80 atoms, 3×3×3 k-mesh, spin-polarised, light settings): 42 s to 9.6 min each on 16 vCPUs, summing to 19 min.", "r²SCAN+U single point (80 atoms, 3×3×3 k-mesh, spin-polarised, light settings): 26 min on 32 vCPUs (Intel Xeon).", "r²SCAN+U single point, with its SCF unconverged, 2 runs (160 atoms, 16 k-points, spin-polarised, light settings): 68 min to 2.5 h each on 32 vCPUs (Intel Xeon).", "r²SCAN+U single point, out of memory (160 atoms, 16 k-points, spin-polarised, light settings): 21 s on 32 vCPUs (Intel Xeon).", "r²SCAN+U relaxation (80 atoms, 4×4×4 k-mesh, spin-polarised, 5 steps): 14 min on 16 vCPUs (Intel Xeon).", "r²SCAN+U single point with band energies, 3 runs (80 atoms, 5×5×5 k-mesh, spin-polarised): from 73 s (bands at 2 k-points) to 2.3 min (bands at 19 k-points) on 16 vCPUs, summing to 4.8 min.", "Together these used 149 vCPU-hours."]}}